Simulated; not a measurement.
{"title": "AlCH₃(g) + H* → AlH(CH₃)*, at a surface Si atom on H-covered 3C-SiC(001)-2×1", "sort": "insertion in a surface bond", "process": "epitaxy on 3C-SiC from the vapour, or its doping, pretreatment or contamination", "equation": "AlCH₃(g) + H* → AlH(CH₃)*", "surface": "H-covered 3C-SiC(001)-2×1: rows of dimers, eight to a cell, on the face that ends in Si. Each dangling bond bears H. The site is a surface Si atom. In the equation, * marks a group on the surface.", "molecules": ["monomethylaluminium"], "series": [{"series": "insertion in a surface bond, as the reaction changes (crystal: 3C-SiC; face: (001)-2×1; cover of the other sites: H; at a surface Si atom)", "what_changes": "the reaction", "here": "AlCH₃(g) + H* → AlH(CH₃)*"}], "method": {"slab": "The slab has 7 atomic layers, and was built at the bulk's r²SCAN+rVV10 lattice constants. Its lowest two layers are held, as is the underside's ending of H on dimers. The top's reconstruction and cover were chosen, and weren't tested against others. For this record DFT relaxed all but the 48 held atoms of the slab's 144 (Si₆₄C₄₈H₃₂), in a periodic cell of 12.31 by 12.31 Å at 90° (1.52 nm²) that is 25 Å high.", "dft": "Plane-wave PAW DFT in our DFT code, with a cutoff of 510 eV (around which the plane waves fade out), a 2×2 mesh of k-points shifted from Γ by 0.5 and 0.5 of a step, Gaussian smearing of 0.02 eV and a dipole correction. Each gas is one molecule in a box, at the same cutoff. Structures were converged on r²SCAN+rVV10's own forces, to 0.03 eV/Å unless a doubt says otherwise, by our optimiser, in which a learned potential only chooses the next point. Each energy is then a single point with a search for lower electronic states, magnetic ones included. The values in HSE06-D3(BJ), rev-vdW-DF2, RPBE and ωB97M-V are such single points on r²SCAN+rVV10's structures, and not those methods' own minima or saddles. RPBE has no dispersion term, so can put a state that dispersion binds, as it does a large adsorbed molecule, far too high.", "search": "Paths were searched with the potential PET-MAD (PET-MAD-S 1.6, learned from r²SCAN without spin), with D3(BJ) added. From 1 choice of reacting atoms it relaxed 112 poses with the bonds half made, tried to climb from 16 of them to saddles, and drove the bonds from 10 other starts, and found 11 paths, repeats included. 2 of the lowest paths were then tried in DFT. The record gives one that runs downhill from the gas if there is one, and otherwise the lowest, preferring those without side reactions. Each saddle has a negative curvature in DFT, and was followed down on both sides. A lower path, or another reaction altogether, may exist. Any barrier between the gas and the path's start wasn't searched for in DFT.", "zero_point_terms": "They are harmonic, from the vibrations of 13 atoms at and around the reacting bonds, with all the others held. Each is for r²SCAN+rVV10's own states, and needn't suit a method whose value is between others.", "warnings": "The optimiser's points go through the program's interface for dynamics, which can warn of a trajectory's energy whenever the search jumps to an unrelated structure. A real change of electronic state at a given structure shows against its single point, and is then listed as a doubt."}, "known_errors": ["This sort of step hasn't been checked against measurements. Where 17 of our saddles' energies from the gas were set against experiments, mostly for small molecules on silicon and metals, r²SCAN+rVV10 was off by 0.38 eV on average (70% of their mean size), and too low in 16. On the same structures the error was 0.30 eV (55%) in rev-vdW-DF2, 0.28 eV (51%) in RPBE.", "In 94 random steps of this kind, a second search with two to four times the tries found a path more than 0.1 eV lower, or one with no barrier, in 6, where barriers averaged 1.0 eV. Six slower ones hadn't ended, and neither search can find a mechanism that wasn't among its routes.", "On our structures, mostly of non-metals, VASP's single points repeated 133 of r²SCAN+rVV10's barriers to 0.008 eV on average (1% of their mean size), and 159 reaction energies to 0.012 eV (1%). A finer k-mesh moved such values by under 0.01 eV on average (under 1%), and by 0.17 eV at most.", "Energies are electronic ones, extrapolated to no smearing, with no zero-point, thermal or entropy terms and no spin–orbit coupling. They hold for this slab and coverage, and the slab's size wasn't varied for this case."], "reacting_bonds": {"site_and_mechanism": "the Al atom enters the Si–H bond", "bonds_to_form": ["Al145–Si11", "Al145–H143"], "bonds_to_break": ["Si11–H143"]}, "outcome": "One saddle was found on the path.", "values": [{"quantity": "barrier", "definition": "The energy of the saddle less that of the path's start.", "eV": {"r²SCAN+rVV10": 0.69, "HSE06-D3(BJ)": 0.86, "rev-vdW-DF2": 0.71, "RPBE": 0.7, "ωB97M-V": 1.11}, "agreement": "The slab's 4 methods with dispersion span 0.42 eV, or 61% of r²SCAN+rVV10's value.", "zero_point_term_to_add_eV": {"r²SCAN+rVV10": -0.04}}, {"quantity": "saddle's energy from the gas", "definition": "The energy of the saddle less that of the reactants apart. It's negative where the saddle lies below the gas's level.", "eV": {"r²SCAN+rVV10": 0.12, "HSE06-D3(BJ)": 0.16, "rev-vdW-DF2": 0.26, "RPBE": 0.72, "ωB97M-V": 0.71}, "agreement": "The slab's 4 methods with dispersion agree on the sign, and span 0.59 eV, or 492% of r²SCAN+rVV10's value. RPBE, without dispersion, has the same sign as r²SCAN+rVV10.", "zero_point_term_to_add_eV": {"r²SCAN+rVV10": 0.01}}, {"quantity": "reverse barrier", "definition": "The energy of the saddle less that of the path's end.", "eV": {"r²SCAN+rVV10": 1.96, "HSE06-D3(BJ)": 2.04, "rev-vdW-DF2": 1.83, "RPBE": 1.85, "ωB97M-V": 2.23}, "agreement": "The slab's 4 methods with dispersion span 0.40 eV, or 20% of r²SCAN+rVV10's value.", "zero_point_term_to_add_eV": {"r²SCAN+rVV10": -0.06}}, {"quantity": "adsorption energy", "definition": "The energy of the path's start less that of the reactants apart. It's negative where the gas binds, before it reacts. Only places near the reacting sites were searched.", "eV": {"r²SCAN+rVV10": -0.57, "HSE06-D3(BJ)": -0.7, "rev-vdW-DF2": -0.45, "RPBE": 0.01, "ωB97M-V": -0.39}, "agreement": "The slab's 4 methods with dispersion agree on the sign, and span 0.31 eV, or 54% of r²SCAN+rVV10's value.", "zero_point_term_to_add_eV": {"r²SCAN+rVV10": 0.05}}, {"quantity": "reaction energy", "definition": "The energy of the path's end less that of the reactants apart. It's negative where the step releases energy. The product is the minimum in which this path ends, and may not be the lowest.", "eV": {"r²SCAN+rVV10": -1.84, "HSE06-D3(BJ)": -1.87, "rev-vdW-DF2": -1.57, "RPBE": -1.13, "ωB97M-V": -1.51}, "agreement": "The slab's 4 methods with dispersion agree on the sign, and span 0.36 eV, or 20% of r²SCAN+rVV10's value. RPBE, without dispersion, has the same sign as r²SCAN+rVV10.", "zero_point_term_to_add_eV": {"r²SCAN+rVV10": 0.06}}], "rate_constants": {"about": "log₁₀ of rates in s⁻¹ over one saddle at one site, by harmonic transition-state theory. Each takes its method's energies, and r²SCAN+rVV10's quantum vibrations of the atoms that the zero-point terms cover, with those under 50 cm⁻¹ raised to that. The spread is that of the methods with dispersion. It isn't the whole error, since tunnelling, other paths, anharmonic motion and the other atoms' entropy are left out. None is given where a barrier is too low for the theory, or from a molecule that the method binds by under 3kT. They haven't been checked against measurements, and aren't rates of growth or etching.", "tables": [{"of": "From the gas over the saddle. It's for a free site and an ideal gas at 1 Torr, and holds while adsorbed molecules mostly desorb again. None is given where they would mostly fill the site.", "rates": [{"celsius": 1100, "log10_per_second": {"r²SCAN+rVV10": 2.0, "HSE06-D3(BJ)": 1.9, "rev-vdW-DF2": 1.5, "RPBE": -0.1, "ωB97M-V": -0.1}, "spread_in_decades": 2.1}, {"celsius": 1350, "log10_per_second": {"r²SCAN+rVV10": 2.2, "HSE06-D3(BJ)": 2.1, "rev-vdW-DF2": 1.8, "RPBE": 0.4, "ωB97M-V": 0.4}, "spread_in_decades": 1.8}, {"celsius": 1600, "log10_per_second": {"r²SCAN+rVV10": 2.4, "HSE06-D3(BJ)": 2.3, "rev-vdW-DF2": 2.0, "RPBE": 0.8, "ωB97M-V": 0.8}, "spread_in_decades": 1.6}]}, {"of": "From the path's start over the saddle. The molecule can desorb instead, so this doesn't rank gases by how readily they react.", "rates": [{"celsius": 1100, "log10_per_second": {"r²SCAN+rVV10": 10.3, "HSE06-D3(BJ)": 9.7, "rev-vdW-DF2": 10.2, "RPBE": null, "ωB97M-V": null}}, {"celsius": 1350, "log10_per_second": {"r²SCAN+rVV10": 10.7, "HSE06-D3(BJ)": 10.2, "rev-vdW-DF2": null, "RPBE": null, "ωB97M-V": null}}, {"celsius": 1600, "log10_per_second": {"r²SCAN+rVV10": 11.0, "HSE06-D3(BJ)": 10.5, "rev-vdW-DF2": null, "RPBE": null, "ωB97M-V": null}}]}, {"of": "Backwards from the path's end over the saddle.", "rates": [{"celsius": 1100, "log10_per_second": {"r²SCAN+rVV10": 6.4, "HSE06-D3(BJ)": 6.1, "rev-vdW-DF2": 6.9, "RPBE": 6.8, "ωB97M-V": 5.4}, "spread_in_decades": 1.5}, {"celsius": 1350, "log10_per_second": {"r²SCAN+rVV10": 7.5, "HSE06-D3(BJ)": 7.3, "rev-vdW-DF2": 7.9, "RPBE": 7.9, "ωB97M-V": 6.7}, "spread_in_decades": 1.2}, {"celsius": 1600, "log10_per_second": {"r²SCAN+rVV10": 8.3, "HSE06-D3(BJ)": 8.1, "rev-vdW-DF2": 8.7, "RPBE": 8.6, "ωB97M-V": 7.6}, "spread_in_decades": 1.1}]}]}, "notes": ["HSE06-D3(BJ)'s values are less sure, since the program warned of the path's start (dispersion reference change)."], "states": {"about": "All of these are r²SCAN+rVV10's, unless a key names another method. An atom's number is its place in the cell, and a bonded neighbour is any atom within about 1.3 times the sum of the covalent radii, which at a saddle can be a mere contact. Energies count from the surface before the step, with any arriving gas far away. An imaginary wavenumber is from DFT's curvature along a direction that the optimiser's model gave, so its size is a lower limit. Stiff vibrations are the harmonic ones above 1300 cm⁻¹, of the atoms around the reacting bonds alone. Bader's charges are left out where their basins were doubtful, and on a slab with covalent bonds between like atoms, where their signs can mislead. Löwdin's are on another scale, and are too positive by the electrons that their orbitals miss, as their mean shows. A slab's gap and edges are those of the whole thin slab at its k-points, surface states and underside included, so they aren't the material's own. Those points omit Γ, so they can overstate even the slab's gap, and serve only to compare states. Where a molecule has no bound empty level, its LUMO is a state of its box. The dipole is the whole cell's, and is positive where its positive end is on top.", "in_order": [{"state": "the surface before the step", "is": "a minimum", "lengths_Å": {"Si11–H143": 1.49}, "stiff_vibrations_per_cm": [2198, 2203], "bonded_neighbours_Å": {"Si11": "H143 1.49, C23 1.89, C27 1.89, Si12 2.38", "H143": "Si11 1.49"}, "loewdin_charges_e": {"Si11": 0.65, "H143": -0.08, "mean of all atoms": 0.04}, "gap_eV": {"r²SCAN+rVV10": 2.49, "HSE06-D3(BJ)": 3.03}, "band_edges_from_the_vacuum_eV": {"r²SCAN+rVV10": {"highest_filled": -5.5, "lowest_empty": -3.01}, "HSE06-D3(BJ)": {"highest_filled": -5.82, "lowest_empty": -2.79}}, "dipole_e_Å": 0.13}, {"state": "the arriving gas", "is": "a molecule of AlCH₃", "stiff_vibrations_per_cm": [1417, 1418, 2980, 3055, 3055], "bonded_neighbours_Å": {"Al145": "C146 1.98"}, "loewdin_charges_e": {"Al145": 0.45, "mean of all atoms": 0.03}, "homo_lumo_gap_eV": {"r²SCAN+rVV10": 2.89, "HSE06-D3(BJ)": 3.46}}, {"state": "the path's start", "is": "a minimum", "energy_eV": -0.57, "lengths_Å": {"Al145–Si11": 2.81, "Al145–H143": 2.33, "Si11–H143": 1.5}, "stiff_vibrations_per_cm": [1435, 1436, 2097, 2114, 2997, 3067, 3101], "bonded_neighbours_Å": {"Si11": "H143 1.50, C27 1.88, C23 1.88, Si12 2.40, Al145 2.81", "H143": "Si11 1.50", "Al145": "C146 2.00, Si11 2.81, Si12 2.82"}, "loewdin_charges_e": {"Si11": 0.68, "H143": -0.06, "Al145": 0.33, "mean of all atoms": 0.04}, "gap_eV": {"r²SCAN+rVV10": 1.51, "HSE06-D3(BJ)": 1.98}, "dipole_e_Å": 0.09, "other_bonds_since_the_reactants": "Si12–Al145 formed"}, {"state": "the saddle", "is": "a saddle", "energy_eV": 0.12, "lengths_Å": {"Al145–Si11": 2.49, "Al145–H143": 1.65, "Si11–H143": 1.85}, "angles_deg": {"H143–Si11–Al145": 41, "Si11–H143–Al145": 91}, "imaginary_wavenumber_per_cm": 594, "stiff_vibrations_per_cm": [1440, 1451, 1670, 2123, 3028, 3103, 3116], "bonded_neighbours_Å": {"Si11": "H143 1.85, C23 1.89, C27 1.91, Al145 2.49, Si12 2.57", "H143": "Al145 1.65, Si11 1.85", "Al145": "H143 1.65, C146 1.97, Si11 2.49, Si12 2.60"}, "loewdin_charges_e": {"Si11": 0.61, "H143": -0.08, "Al145": 0.39, "mean of all atoms": 0.04}, "gap_eV": {"r²SCAN+rVV10": 1.45, "HSE06-D3(BJ)": 1.86}, "dipole_e_Å": 0.16, "other_bonds_since_the_reactants": "Si12–Al145 formed"}, {"state": "the path's end", "is": "a minimum", "energy_eV": -1.84, "lengths_Å": {"Al145–Si11": 2.49, "Al145–H143": 1.59, "Si11–H143": 3.48}, "stiff_vibrations_per_cm": [1444, 1448, 1899, 2189, 3012, 3086, 3113], "bonded_neighbours_Å": {"Si11": "C23 1.92, C27 1.92, Si12 2.42, Al145 2.49", "H143": "Al145 1.59", "Al145": "H143 1.59, H138 1.95, C146 1.96, Si11 2.49"}, "loewdin_charges_e": {"Si11": 0.36, "H143": -0.19, "Al145": 0.63, "mean of all atoms": 0.04}, "gap_eV": {"r²SCAN+rVV10": 2.47, "HSE06-D3(BJ)": 3.01}, "dipole_e_Å": 0.05, "other_bonds_since_the_reactants": "H138–Al145 formed"}]}, "structures": {"about": "Positions in Å of the reacting groups and the atoms that hold them, with the vacuum along +z. The slab is periodic in its plane, so two bonded atoms may be printed a cell apart. The minima and saddles are r²SCAN+rVV10's.", "the path's start": "Si11 6.50 6.15 13.78; Si12 8.89 6.15 13.78; C23 6.17 4.61 12.75; C27 6.18 7.70 12.78; H138 3.45 6.15 15.09; H143 5.79 6.08 15.10; Al145 7.69 6.85 16.23; C146 7.69 5.09 17.17; H147 6.80 5.03 17.81; H148 7.71 4.18 16.56; H149 8.56 5.05 17.83", "the saddle": "Si11 6.39 6.10 13.86; Si12 8.96 6.19 13.80; C23 6.16 4.60 12.74; C27 6.19 7.68 12.81; H138 3.53 6.14 15.06; H143 6.16 7.10 15.39; Al145 7.61 6.58 15.98; C146 7.73 5.05 17.22; H147 6.72 4.68 17.43; H148 8.32 4.23 16.82; H149 8.18 5.37 18.16", "the path's end": "Si11 6.44 6.16 13.86; Si12 8.85 6.16 13.80; C23 6.18 4.61 12.75; C27 6.18 7.71 12.76; H138 3.38 6.12 15.13; H143 4.84 7.66 16.56; Al145 5.14 6.21 15.98; C146 5.07 4.70 17.23; H147 4.51 3.84 16.87; H148 6.08 4.35 17.44; H149 4.62 5.02 18.17"}, "run_times": ["relaxations with the learned potential PET-MAD and D3(BJ) (144 atoms): 103 s on 8 vCPUs (AMD EPYC).", "search for the step's paths with the learned potential PET-MAD and D3(BJ) (149 atoms): 2,595 s on 16 vCPUs (Intel Xeon).", "r²SCAN+rVV10 relaxation in our DFT code, with the learned potential PET-MAD choosing the steps, 4 runs (144 to 149 atoms): 52 to 362 s each on 16 vCPUs (AMD EPYC, Intel Xeon).", "r²SCAN+rVV10 single point in our DFT code, with a search for lower electronic states, 7 runs (144 to 149 atoms): 103 to 693 s each on 16 vCPUs (AMD EPYC, Intel Xeon).", "r²SCAN+rVV10 relaxation of a molecule in our DFT code, with the learned potential PET-MAD choosing the steps (5 atoms): 15 s on 8 vCPUs (AMD EPYC).", "r²SCAN+rVV10 single point of a molecule in our DFT code, with a search for lower electronic states (5 atoms): 24 s on 8 vCPUs (AMD EPYC).", "r²SCAN+rVV10 search for saddles and their ends in our DFT code, with the learned potential PET-MAD choosing the steps (149 atoms): 3,192 s on 16 vCPUs (Intel Xeon).", "rev-vdW-DF2 single point of a molecule in our DFT code, with a search for lower electronic states (5 atoms): 20 s on 8 vCPUs (Intel Xeon).", "RPBE single point of a molecule in our DFT code, with a search for lower electronic states (5 atoms): 14 s on 8 vCPUs (Intel Xeon).", "HSE06-D3(BJ) single point of a molecule in our DFT code, with a search for lower electronic states (5 atoms): 15 s on 8 vCPUs (Intel Xeon).", "ωB97M-V single point of a molecule in our DFT code, with a search for lower electronic states (5 atoms): 54 s on 8 vCPUs (Intel Xeon).", "rev-vdW-DF2 single point in our DFT code, with a search for lower electronic states (144 atoms): 55 s on 16 vCPUs (AMD EPYC).", "RPBE single point in our DFT code, with a search for lower electronic states (144 atoms): 46 s on 16 vCPUs (AMD EPYC).", "HSE06-D3(BJ) single point in our DFT code, with a search for lower electronic states (144 atoms): 21 s on one H200.", "ωB97M-V single point in our DFT code, with a search for lower electronic states (144 atoms): 75 s on one H200.", "rev-vdW-DF2 single points on 3 structures in our DFT code, with a search for lower electronic states (149 atoms): 346 s on 16 vCPUs (AMD EPYC 9755).", "RPBE single points on 3 structures in our DFT code, with a search for lower electronic states (149 atoms): 230 s on 16 vCPUs (AMD EPYC).", "HSE06-D3(BJ) single points on 3 structures in our DFT code, with a search for lower electronic states (149 atoms): 66 s on one H100.", "ωB97M-V single points on 3 structures in our DFT code, with a search for lower electronic states (149 atoms): 239 s on one H100.", "r²SCAN+rVV10 force constants by finite differences in our DFT code, 4 runs (144 to 149 atoms): 442 to 1,634 s each on 16 vCPUs (AMD EPYC, Intel Xeon).", "r²SCAN+rVV10 force constants by finite differences in our DFT code (5 atoms): 87 s on 8 vCPUs (Intel Xeon)."]}